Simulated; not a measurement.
{"formula": "Pt(NH3)2(NO2)2", "space_group": "C2/m", "property": "Bader charges", "method": {"name": "r²SCAN+rVV10, with Bader's analysis of the density", "program": "our DFT code", "known_error": "In our tests on over 100 crystals, our DFT code's and VASP's mean charges of an element differed by 0.01 e in the median, and by about 0.3 e at most, in perchlorates, where our DFT code's match a calculation with all the electrons."}, "notes": ["Sites are numbered by element in the order of the structure's list, and are given only where an element's atoms differ by 0.05 e or more.", "A Bader charge is not an oxidation state: in a salt it's usually smaller, and in an alloy it also counts how the atoms share the space.", "Our own script averages the atoms' charges, and gives any maximum of the density on a bond between two like atoms of a non-metal or metalloid to those atoms.", "The values leave out spin–orbit coupling.", "The remaining notes are on the crystal's structure and ground state.", "In a crystal of molecules, the gap in r²SCAN+rVV10 was typically 35 to 45% narrower than by G₀W₀ in our tests.", "With spin–orbit coupling a gap in r²SCAN+rVV10 is usually too narrow, so it needn't be nearer the real one than the gap without."], "structure": {"cell": {"a": 7.4, "b": 8.929, "c": 4.288, "beta": 96.98}, "sites": [["Pt", "2a", 0, 0, 0], ["O", "8j", 0.0987, 0.2949, 0.2039], ["N", "4g", 0, 0.2247, 0], ["N", "4i", 0.2493, 0, 0.2644], ["H", "4i", 0.3504, 0, 0.1223], ["H", "8j", 0.2333, 0.4072, 0.597]], "relaxed_in": "r²SCAN+rVV10", "starting_structure": "a calculated one from the Materials Project"}, "values": {"mean_charges_e": {"Pt": 0.8, "O": -0.57, "N": -0.32, "H": 0.46}, "charges_of_unlike_sites_e": {"N1": 0.46, "N2": -1.09}, "mean_basin_volumes_Å3": {"Pt": 23.0, "O": 14.8, "N": 10.3, "H": 2.9}}, "ground_state": {"method": "r²SCAN+rVV10", "program": "our DFT code", "energy_above_hull_meV_per_atom": 278, "magnetic_order": "none"}, "notes_on_the_results": {"notes": ["The remaining notes are on the crystal's structure and ground state.", "The crystal's relaxation began in space group C2 with 15 atoms in the primitive cell, and ended within 0.03 Å of the higher symmetry of space group C2/m."]}, "run_times": {"this_property": ["Our DFT code, r²SCAN+rVV10 single point with Bader charges (15 atoms, 288 k-points): 14 s on 16 vCPUs (Intel Xeon)."]}}